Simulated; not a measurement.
{"subject": "Diffusion of one Hf adatom on diamond(111), with one H on each top C atom", "series": ["Adatoms on diamond(111), with one H on each top C atom, in which the adatom changes"], "substrate": "The cell has C₉₆H₃₂ and one adatom, in 10.06 × 10.06 Å at 120°, and is 22.3 Å high. The slab was cut from the bulk crystal, with 3 bilayers and an H-capped back. The lowest bilayer and its H are held. Its lattice constants are r²SCAN+rVV10's. The clean slab was relaxed in each semilocal method, also from one random shake, which found nothing lower by over 0.02 eV.", "method": {"r²SCAN+rVV10": "Plane-wave PAW in the DFT code, with a cutoff of 510 eV (the middle of a smooth one), 2 × 2 k-points centred on Γ, Gaussian smearing of 0.01 eV extrapolated to zero, and a dipole correction. Spin is collinear, with a free moment. Each site and saddle is converged to 0.03 eV/Å on DFT's own forces, and each saddle's DFT curvature along its path is negative or nearly zero, unless a doubt says otherwise. Forces had an SCF tolerance of 1e-6 eV an atom, which is looser than the default. Each energy had the default, and the program's search for lower electronic states.", "rev-vdW-DF2": "Converged in the same way in the same cell, with a cutoff of 510 eV. r²SCAN+rVV10's points didn't give its barriers, so it had a search of its own, from those paths.", "PBEsol": "Converged in the same way in the same cell, with a cutoff of 510 eV. r²SCAN+rVV10's points didn't give its barriers, so it had a search of its own, from those paths.", "HSE06+D3(BJ)": "Single points on r²SCAN+rVV10's structures, at 510 eV, with the search for lower electronic states. D3 has its published weights, under which its coefficients can jump along a path, so the barriers are HSE06's without it. Only each route's highest saddle was repeated.", "search": "The learned potential PET-MAD-S v1.6.0 and then PET-OMat-S v1.0.0, corrected to this case's 221 r²SCAN+rVV10 points, proposed the structures. From 6 unlike places it found 5 sites and traced 7 paths between sites. Exchange with the surface's atoms isn't covered. Every energy here is DFT's, but which sites a saddle joins, and the stability of each point in other directions, rest on that corrected potential. Two uncorrected potentials also relaxed starts on and between the surface's caps. DFT tried 4 proposals of theirs, which gave no site under the lowest until then. Routes that stop at a minimum beneath the surface weren't sought.", "left_out": "The energies have no zero-point or thermal part, and no spin–orbit coupling. The cell is neutral, and the surface has no defects but those named."}, "known_errors": ["Against 87 measured barriers on flat faces, mostly of metals, r²SCAN+rVV10's median error is 26% (0.08 eV), more often too high than too low, which misses our mark of 20%. Between cases that share an adatom or a substrate and differ by over 0.1 eV, it has the right order in 169 of 186 pairs, with a mean error of 47% of the mean difference. The measurements have errors too, and those of different laboratories sometimes differ severalfold. Only 9 of them aren't on metals (Ge(001), Si(001), TiO2(110), graphene), and there the median error is 31% (0.09 eV), or 26% in PBEsol.", "Against 26 measured adsorption energies of metal atoms, nearly all on metals, r²SCAN+rVV10's median error is 26% (0.53 eV; always guessing the measured median gives 15%), and it binds too strongly in 21. That misses our mark of 10%.", "A harder search from other starts, begun on another potential, was made for 19 random cases of this sort (4 slower ones, on the less symmetric faces above all, had not ended, and may do worse). It changed 1 of 18 barriers by over 0.03 eV (+0.12 eV), and 3 more had a value in only one of the searches. Rearranged structures are only met by chance, and it met one over 0.1 eV below the usual search's lowest in 4 of those cases. In one its lowest site was 0.1 eV (3%) lower.", "Thicker or wider slabs of this sort weren't tried with an adatom."], "meanings": "An adsorption energy is from the clean slab and the free atom, and is negative where the atom binds. A barrier for hopping is the highest saddle on the lowest route that was found from the adatom's lowest site to a copy of it, less that site's energy. A structure counts as rearranged, and not as a site, if an atom of the slab has left its place, or if the adatom lies over 2 Å below where it would touch the slab from above (by covalent radii). Hydrogen isn't counted in that height, and at a site the hydrogens may have turned, and one may have left its atom, by up to 4.2 Å.", "doubts": ["Some of these results are doubtful; see the notes after them."], "energies_eV": {"adsorption energy at the search's lowest site, which is only metastable": {"r²SCAN+rVV10": -0.298, "rev-vdW-DF2": -0.251, "PBEsol": -0.201, "HSE06+D3(BJ)": -0.496}, "adsorption energy in a structure with a surface bond to H opened": {"r²SCAN+rVV10": -1.491, "rev-vdW-DF2": -1.311, "PBEsol": -1.457}}, "not_found": ["r²SCAN+rVV10 has no barrier for hopping in the easiest direction, as it didn't converge on the starting site.", "rev-vdW-DF2 has no barrier for hopping in the easiest direction, as it didn't converge on the starting site.", "PBEsol has no barrier for hopping in the easiest direction, as it didn't converge on the starting site."], "agreement_between_methods": ["The adsorption energy spans 0.295 eV among these 4 methods, or 95% of their mean size.", "The adsorption energy in a structure with a surface bond to H opened spans 0.180 eV among these 3 methods, or 13% of their mean size.", "They agree on the sign of each energy that more than one of them gives."], "sites_and_saddles_in_r²SCAN+rVV10": {"lowest site": {"nearest_neighbours_A": "1 H at 2.58, 1 H at 3.59, 5 H at 3.60, 1 C at 3.70", "height_over_the_clean_slab's_outermost_atom_A": 2.58, "most_displaced_atom_of_the_slab": "C, by 0.01 Å", "adatom's_Bader_charge_e": 0.07, "adatom's_Hirshfeld_moment_muB": 1.89, "cell's_moment_muB": 2.0, "highest_filled_and_lowest_empty_level_at_the_sampled_k_points_from_the_vacuum_eV": {"r²SCAN+rVV10": [-3.82, -2.48], "HSE06+D3(BJ)": [-4.07, -1.93]}, "atoms_around_the_adatom_A": "Hf 0.00 0.00 0.00; H -0.01 0.00 -2.58; H 2.51 0.00 -2.58; H 1.25 2.17 -2.58; H 1.25 -2.18 -2.58; H -1.26 2.17 -2.58; H -1.26 -2.18 -2.58; H -2.52 0.00 -2.58; C -0.01 0.00 -3.70"}, "other site 1": {"energy_over_the_lowest_site_eV": 0.004, "nearest_neighbours_A": "1 H at 2.64, 2 H at 3.32, 2 H at 3.64, 1 C at 3.74", "height_over_the_clean_slab's_outermost_atom_A": 2.59, "most_displaced_atom_of_the_slab": "C, by 0.01 Å", "adatom's_Bader_charge_e": 0.07, "adatom's_Hirshfeld_moment_muB": 1.89, "cell's_moment_muB": 2.0, "highest_filled_and_lowest_empty_level_at_the_sampled_k_points_from_the_vacuum_eV": {"r²SCAN+rVV10": [-3.8, -2.47]}, "atoms_around_the_adatom_A": "Hf 0.00 0.00 0.00; H -0.45 -0.26 -2.59; H 2.07 -0.25 -2.59; H 0.81 1.92 -2.59; H -1.70 1.92 -2.59; H 0.81 -2.43 -2.59; C -0.44 -0.26 -3.71; H -2.96 -0.26 -2.59; H -1.70 -2.44 -2.59"}, "other site 2": {"energy_over_the_lowest_site_eV": 0.005, "nearest_neighbours_A": "1 H at 2.67, 2 H at 3.35, 2 H at 3.66, 1 C at 3.77", "height_over_the_clean_slab's_outermost_atom_A": 2.62, "most_displaced_atom_of_the_slab": "C, by 0.01 Å", "adatom's_Bader_charge_e": 0.07, "adatom's_Hirshfeld_moment_muB": 1.9, "cell's_moment_muB": 2.0, "highest_filled_and_lowest_empty_level_at_the_sampled_k_points_from_the_vacuum_eV": {"r²SCAN+rVV10": [-3.82, -2.48]}, "atoms_around_the_adatom_A": "Hf 0.00 0.00 0.00; H 0.44 0.25 -2.62; H -2.07 0.25 -2.62; H -0.82 -1.92 -2.62; H -0.82 2.42 -2.62; H 1.69 -1.92 -2.62; C 0.44 0.25 -3.74; H 1.70 2.43 -2.62; H 2.95 0.25 -2.62"}, "other site 3": {"energy_over_the_lowest_site_eV": 0.009, "nearest_neighbours_A": "2 H at 2.96, 1 H at 2.97, 2 H at 3.88, 1 H at 3.89, 3 C at 3.97", "height_over_the_clean_slab's_outermost_atom_A": 2.59, "most_displaced_atom_of_the_slab": "C, by 0.01 Å", "adatom's_Bader_charge_e": 0.07, "adatom's_Hirshfeld_moment_muB": 1.89, "cell's_moment_muB": 2.0, "highest_filled_and_lowest_empty_level_at_the_sampled_k_points_from_the_vacuum_eV": {"r²SCAN+rVV10": [-3.83, -2.48]}, "atoms_around_the_adatom_A": "Hf 0.00 0.00 0.00; H -1.25 0.73 -2.59; H 0.01 -1.45 -2.59; H 1.26 0.72 -2.59; H -2.50 -1.45 -2.58; H 0.01 2.90 -2.58; H 2.52 -1.45 -2.58; C -1.25 0.73 -3.70; C 0.01 -1.45 -3.70; C 1.27 0.73 -3.70"}, "structure with a surface bond to H opened": {"found": "Apart from the search, by a relaxation that began with the atom inside such a bond. Here one C–H bond has gone from 1.10 to 3.50 Å, with that H 1.84 Å from the adatom. Any other method relaxed this structure.", "nearest_neighbours_A": "1 H at 1.84, 1 C at 2.23", "height_over_the_clean_slab's_outermost_atom_A": 1.16, "most_displaced_atom_of_the_slab": "H, by 2.54 Å, with its neighbours 1 Hf at 1.84 Å", "adatom's_Hirshfeld_moment_muB": 0.0, "atoms_around_the_adatom_A": "Hf 0.00 0.00 0.00; H 1.33 0.76 1.02; C 0.19 0.11 -2.22; H -2.36 0.10 -1.15; H -1.09 -2.10 -1.15; H -1.08 2.30 -1.15; H 1.45 -2.09 -1.15; H 1.45 2.30 -1.15; H 2.71 0.10 -1.15; C -1.07 0.83 -2.74; C 0.19 -1.34 -2.74; C 1.44 0.83 -2.74; C -2.33 0.10 -2.27; C -1.08 -2.07 -2.27; C -1.08 2.29 -2.26; C 1.44 -2.08 -2.26; C 1.44 2.28 -2.26; C 2.70 0.10 -2.26; C -2.33 -1.35 -2.75; C 0.18 3.01 -2.75; C 2.70 -1.35 -2.75"}}, "in_the_other_searches": {"rev-vdW-DF2": {"lowest site": {"nearest_neighbours_A": "1 H at 2.69, 2 H at 3.66, 1 H at 3.67, 1 H at 3.68, 2 H at 3.69, 1 C at 3.81", "size_of_the_adatom's_moment_muB": 1.9}}, "PBEsol": {"lowest site": {"nearest_neighbours_A": "1 H at 2.46, 2 H at 3.50, 1 H at 3.51, 2 H at 3.52, 1 H at 3.53, 1 C at 3.60", "size_of_the_adatom's_moment_muB": 1.87}}}, "clean_surface": {"band_edges_on_a_Γ_centred_3x3_mesh_from_the_vacuum_eV": {"r²SCAN+rVV10": [-3.81, -0.71], "HSE06+D3(BJ)": [-4.24, -0.72]}, "the_same_at_the_k_points_of_the_adatom's_runs,_which_can_miss_the_edges": {"r²SCAN+rVV10": [-3.81, -0.7], "HSE06+D3(BJ)": [-4.24, -0.72]}}, "free_atom": {"moment_muB": {"r²SCAN+rVV10": 2.0, "rev-vdW-DF2": 2.0, "PBEsol": 2.0, "HSE06+D3(BJ)": 2.0}}, "notes_on_the_results": {"doubts": ["The search's lowest site opens no bond of the surface's caps. A separate start, with the atom inside one of the surface's bonds to H, ended with one C–H bond open, 1.19 eV lower in r²SCAN+rVV10. So any barriers are those of a metastable adatom, and the barrier to that reaction wasn't calculated.", "The search in r²SCAN+rVV10, rev-vdW-DF2 and PBEsol ended with a site or path that DFT hadn't converged and that might change a barrier."]}, "run_times": ["r²SCAN+rVV10 relaxation of a clean slab (128 atoms): 45 s on 16 vCPUs (AMD EPYC).", "search for sites and paths on the learned potential PET-MAD-S v1.6.0 (129 atoms): 73 s on 16 vCPUs (Intel Xeon).", "r²SCAN+rVV10 single points that steer the search in the DFT code, 11 runs (129 atoms): 18 to 59 s each on one H100.", "search for sites and paths on the learned potential PET-OMat-S v1.0.0, corrected to the DFT points so far, 38 runs (129 atoms): 443 to 10,278 s each on 16 vCPUs (AMD EPYC, Intel Xeon).", "r²SCAN+rVV10 points that settle a minimum, and its search for lower states, in the DFT code, 15 runs (129 atoms): 66 to 175 s each on one H100.", "r²SCAN+rVV10 points that settle a saddle, and its search for lower states, in the DFT code, 14 runs (129 atoms): 68 to 462 s each on one H100.", "search for sites between the caps, on the learned potential PET-MAD-S v1.6.0 (129 atoms): 75 s on 16 vCPUs (AMD EPYC).", "search for sites between the caps, on the learned potential PET-OMat-S v1.0.0 (129 atoms): 94 s on 16 vCPUs (AMD EPYC).", "r²SCAN+rVV10 single point of a clean slab, with the search for lower states, in the DFT code (128 atoms): 45 s on 16 vCPUs (AMD EPYC).", "r²SCAN+rVV10 states of a free atom in the DFT code (1 atoms): 101 s on 8 vCPUs (AMD EPYC).", "r²SCAN+rVV10 single point of a clean slab, for its band edges, in the DFT code (128 atoms): 9 s on one H200.", "rev-vdW-DF2 relaxation of a clean slab, 2 runs (128 atoms): 20 to 63 s each on 16 vCPUs (AMD EPYC).", "rev-vdW-DF2 points that settle a minimum, and its search for lower states, in the DFT code, 14 runs (129 atoms): 34 to 232 s each on one H100.", "PBEsol relaxation of a clean slab, 2 runs (128 atoms): 10 to 36 s each on 16 vCPUs (AMD EPYC).", "PBEsol points that settle a minimum, and its search for lower states, in the DFT code, 13 runs (129 atoms): 31 to 106 s each on one H100.", "rev-vdW-DF2 single point of a clean slab, with the search for lower states, in the DFT code (128 atoms): 54 s on 16 vCPUs (AMD EPYC).", "rev-vdW-DF2 states of a free atom in the DFT code (1 atoms): 42 s on 8 vCPUs (AMD EPYC).", "rev-vdW-DF2 single points that steer the search in the DFT code, 7 runs (129 atoms): 13 to 32 s each on one H100.", "rev-vdW-DF2 points that settle a saddle, and its search for lower states, in the DFT code, 15 runs (129 atoms): 109 to 314 s each on one H100.", "PBEsol single point of a clean slab, with the search for lower states, in the DFT code (128 atoms): 37 s on 16 vCPUs (AMD EPYC).", "PBEsol states of a free atom in the DFT code (1 atoms): 37 s on 8 vCPUs (AMD EPYC).", "PBEsol single points that steer the search in the DFT code, 4 runs (129 atoms): 13 to 26 s each on one H100.", "PBEsol points that settle a saddle, and its search for lower states, in the DFT code, 11 runs (129 atoms): 45 to 307 s each on one H100.", "HSE06+D3(BJ) single point of a clean slab, with the search for lower states, in the DFT code (128 atoms): 29 s on one H200.", "HSE06+D3(BJ) states of a free atom in the DFT code (1 atoms): 104 s on 8 vCPUs (AMD EPYC).", "HSE06+D3(BJ) single point of a clean slab, for its band edges, in the DFT code (128 atoms): 12 s on one H200.", "HSE06+D3(BJ) single points, with the search for lower states, in the DFT code (129 atoms): 57 s on one H100."]}